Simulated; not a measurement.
{"formula": "KBC9N3F5", "space_group": "P2_1/c", "property": "band gap", "method": {"name": "HSE06, without phonons or spin–orbit coupling, but for the values that name the coupling", "program": "dft"}, "notes": ["Coordinates of k are in the reciprocal axes of the conventional cell."], "structure": {"cell": {"a": 11.896, "b": 12.887, "c": 7.586, "beta": 104.49}, "sites": [["K", "4e", 0.0702, 0.1613, 0.0228], ["B", "4e", 0.2012, 0.5491, 0.0796], ["C", "4e", 0.1192, 0.6269, 0.1529], ["C", "4e", 0.1525, 0.543, 0.8649], ["C", "4e", 0.1812, 0.0633, 0.6544], ["C", "4e", 0.3357, 0.5847, 0.1508], ["C", "4e", 0.3833, 0.5947, 0.3371], ["C", "4e", 0.4108, 0.6044, 0.0409], ["C", "4e", 0.4296, 0.1387, 0.2023], ["C", "4e", 0.4733, 0.1302, 0.3887], ["C", "4e", 0.498, 0.622, 0.4123], ["N", "4e", 0.0596, 0.6825, 0.2072], ["N", "4e", 0.11, 0.5349, 0.7112], ["N", "4e", 0.1635, 0.1446, 0.7053], ["F", "4e", 0.3184, 0.1625, 0.1338], ["F", "4e", 0.3171, 0.5754, 0.4528], ["F", "4e", 0.3744, 0.5977, 0.8595], ["F", "4e", 0.4033, 0.1462, 0.4986], ["F", "4e", 0.4605, 0.1305, 0.908]], "relaxed_in": "r²SCAN", "starting_structure": "a measured one from the Crystallography Open Database"}, "values": {"band_gap_eV": 5.34, "gap_type": "direct", "valence_top_at": "Γ", "conduction_bottom_at": "Γ", "least_direct_gap_eV": 5.34, "band_gap_with_spin_orbit_eV": 5.34}, "ground_state": {"method": "r²SCAN", "program": "dft", "energy_above_hull_meV_per_atom": 623, "band_gap_eV": 4.36, "magnetic_order": "none"}, "notes_on_the_results": {"notes": ["The valence bands are as high at the zone-boundary point k = (0.5, 0, −0.5), to within 0.01 eV.", "Spin–orbit coupling doesn't change the gap in r²SCAN on this structure, and so is taken not to change HSE06's."], "on_the_method": {"known_error": "In our tests on ten ionic halides to which it gave 4 to 6 eV, HSE06 was 1.1 to 2.6 eV narrower than the measured band gap."}}, "run_times": {"this_property": ["HSE06 single point with band energies (76 atoms, 4 k-points, bands at 6 k-points): 47 s on 32 vCPUs (AMD EPYC).", "r²SCAN+SOC single point with band energies (76 atoms, 12 k-points, with a search for the band edges over many further k-points): 90 s on 16 vCPUs (AMD EPYC).", "Together these used 49 vCPU-minutes.", "Of these, the runs added for a study of the band edges with spin–orbit coupling (methods run: r²SCAN+SOC) used 24 vCPU-minutes.", "A calculation may also rest on runs that weren't added for it."]}}